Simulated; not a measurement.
{"formula": "CsAg5F8", "space_group": "C2/m", "property": "electric field gradients and quadrupole couplings", "method": {"name": "r²SCAN", "program": "dft", "known_error": "In our tests on 74 crystals, none a known magnet or with a U, 83 quadrupole couplings lay typically 10% from the measured ones, but small ones can be far off, and in four salts with nearly degenerate d orbitals Fe's Mössbauer splittings were mostly 1.6 to 3 times too large."}, "notes": ["The gradients are for atoms at rest. Vzz is the tensor's principal value of largest size. A coupling is the size of eQVzz/h, for the isotope's tabulated quadrupole moment Q (Stone, IAEA, INDC(NDS)-0833, 2021). A site's number counts its element's sites in the structure's order.", "The gradients are those of the magnetic state, whose order, uneven filling of the orbitals or slight distortion can give a site a gradient or an asymmetry that the structure's symmetry forbids. Where it makes a site's atoms differ, the largest is given. An NQR line leaves out the hyperfine field of that order, which would split it.", "The remaining notes are on the crystal's structure and ground state.", "Without a U, r²SCAN can turn an insulating oxide or halide with moments into a metal.", "r²SCAN can give a metal moments that are too large, or that the real one lacks, and can choose the wrong order."], "caution": "The crystal's structure or ground state is in some doubt; see the notes after the results.", "structure": {"cell": {"a": 16.504, "b": 3.669, "c": 7.913, "beta": 106.19}, "sites": [["Cs", "2a", 0, 0, 0], ["Ag", "2d", 0, 0.5, 0.5], ["Ag", "4i", 0.1614, 0, 0.4303], ["Ag", "4i", 0.1995, 0, 0.8297], ["F", "4i", 0.0736, 0, 0.6657], ["F", "4i", 0.2849, 0, 0.3492], ["F", "4i", 0.3279, 0, 0.9928], ["F", "4i", 0.4274, 0, 0.6884]], "relaxed_in": "r²SCAN", "starting_structure": "a calculated one from the Alexandria database"}, "values": {"sites": {"Cs": {"Vzz_1e21_V_per_m2": -7.89, "asymmetry": 0.28, "Vzz_axis": "at 41° to its shortest bond (to F)", "isotope": "133Cs", "quadrupole_coupling_size_MHz": 0.654, "highest_NQR_line_MHz": 0.139}, "Ag1": {"Vzz_1e21_V_per_m2": 6.77, "asymmetry": 0.7}, "Ag2": {"Vzz_1e21_V_per_m2": 5.63, "asymmetry": 0.24}, "Ag3": {"Vzz_1e21_V_per_m2": 10.2, "asymmetry": 0.03}, "F1": {"Vzz_1e21_V_per_m2": 10.0, "asymmetry": 0.29}, "F2": {"Vzz_1e21_V_per_m2": -4.47, "asymmetry": 0.24}, "F3": {"Vzz_1e21_V_per_m2": 5.69, "asymmetry": 0.4}, "F4": {"Vzz_1e21_V_per_m2": 5.25, "asymmetry": 0.44}}}, "ground_state": {"method": "r²SCAN", "program": "dft", "energy_above_hull_meV_per_atom": 64, "magnetic_order": "ferromagnetic", "kind_of_order_is_decided_in_this_method": false}, "notes_on_the_results": {"notes": ["At Ag1, Ag2, Ag3, F1, F2, F3 and F4, a coarser mesh of k-points may change the gradient by up to a quarter, or by 0.04 × 10²¹ V/m² where it is small.", "The remaining notes are on the crystal's structure and ground state.", "The magnetic order is undecided, since the lowest states are too close to rank with confidence.", "The ground state's Fermi level lies about 0.4 eV below a gap of about 1.4 eV, with 2 holes between them for every 14 atoms."]}, "run_times": {"this_property": ["r²SCAN single point with electric field gradients, 2 runs (14 atoms, spin-polarised): 75 s (450 k-points) and 1.9 min (864 k-points) on 16 vCPUs (Intel Xeon)."]}}